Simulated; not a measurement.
{"material": "amorphous Al₉₂Ti₈ oxide", "family": "amorphous high-κ oxides", "design": {"base": "Al", "second": "Ti", "second_percent": 8, "third": null, "third_percent": 0, "fourth": null, "fourth_percent": 0, "nitrogen": 0}, "nominal_atomic_percent": {"Al": 36.22, "O": 60.63, "Ti": 3.15}, "method": "One cell of this glass, which learned potentials quenched from the melt and DFT then relaxed. One cell's values scatter about the glass's. Springs kept the hot anions from pairing. So fast a quench leaves more disorder than a real glass has, and the composition may really crystallise or unmix. VASP then calculated the cells in r²SCAN+rVV10 at one k-point, without spin. A cell counts as relaxed if no force is over 0.15 eV/Å. A learned potential proposes how the ions follow a strain or a field, and directions in which it slides are pinned. That can leave one cell's modulus a fifth too high. The moduli are Voigt's averages, an upper bound. Neighbours are counted within 1.32 times the cation's usual distance to its three nearest anions, and their means are over the cations. The mean bond length averages each kind of bond's median. The formation energy is from the elements' crystals and molecules, whose runs had their own cutoff and k-meshes, with no correction. The electrons' responses are plain r²SCAN's. The spectrum is of independent electrons on a finer mesh, with the empty bands raised by HSE06's shift. Tauc's line is fitted where α is 30,000 to 100,000 per cm, and no gap is given where it ends well below the cells' lowest transitions. The index is at 633 nm, from ε∞ in a finite field, with that spectrum's dispersion.", "check_against_measurements": {"summary": "Against measurements on dense films and bulk glasses of oxides and oxynitrides, this method's mean error, and its root-mean-square error in a change, were: density 1% low and 5% (45 cases); Young's modulus 18% low and 21% (29 cases); index 1% high and 3% (34 cases); dielectric constant κ 3% low and 37% (76 cases); Tauc gap 13% low and 23% (31 cases, and 1 with no value). Over amorphous materials of all sorts, they were 1% high and 2% for 50 bond lengths, and 1% high and 13% for 53 coordination numbers. No formation energy or thermal conductivity was compared.", "properties": {"density": {"bar": "met", "least_change_taken_as_resolved": "12%"}, "Young's modulus": {"bar": "missed, with an error in a change of 21% (23% among films), against a bar of 11% and 64% for predicting no change", "least_change_taken_as_resolved": "26%"}, "refractive index": {"bar": "missed, with an error in a change of 4.1% among films, against a bar of 3.5% and 19% for predicting no change", "least_change_taken_as_resolved": "7%"}, "dielectric constant κ": {"bar": "missed, with an error in a change of 37% (45% among films), against a bar of 15% and 90% for predicting no change", "least_change_taken_as_resolved": "57%"}, "Tauc gap": {"bar": "missed, with an error in a change of 23%, against a bar of 9% and 39% for predicting no change", "least_change_taken_as_resolved": "26%"}, "mean bond length": {"bar": "missed, with an error in a change of 2.7% among films, against a bar of 2% and 22% for predicting no change", "least_change_taken_as_resolved": "4%"}, "mean coordination number": {"bar": "missed, with an error in a change of 13% (15% among films), against a bar of 10% and 69% for predicting no change", "least_change_taken_as_resolved": "17%"}}}, "atoms_in_the_cell": {"Al": 36, "O": 60, "Ti": 3}, "density_g_per_cm3": 3.297, "youngs_modulus_gpa": 167.582, "mean_coordination": 4.692, "mean_bond_length_angstrom": 1.825, "formation_energy_ev_per_atom": -3.242, "static_dielectric_constant": 9.269, "refractive_index": 1.748, "tauc_gap_ev": 4.259, "bulk_modulus_gpa": 128.496, "shear_modulus_gpa": 65.327, "electronic_dielectric_constant": 2.992, "hse06_gap_between_levels_at_gamma_ev": 3.979, "failures": [], "structure_from_the_learned_potential": {"cubic_cell_side_angstrom": 10.159, "positions_angstrom": {"Al": [[3.921, 9.11, 6.818], [1.507, 0.566, 2.372], [4.791, 5.074, 0.392], [3.497, 4.662, 3.148], [1.218, 3.799, 6.232], [9.516, 0.965, 0.744], [1.996, 0.315, 9.15], [8.444, 2.939, 5.871], [7.412, 3.409, 0.541], [7.318, 5.803, 5.571], [3.555, 1.922, 7.022], [8.896, 4.427, 8.135], [4.539, 1.802, 2.812], [3.487, 7.734, 9.674], [9.095, 1.283, 3.871], [6.955, 0.628, 9.268], [6.096, 0.921, 5.336], [2.112, 2.893, 1.201], [0.321, 4.252, 3.447], [0.355, 8.234, 10.119], [4.447, 2.198, 10.035], [6.326, 4.198, 3.638], [1.511, 0.744, 5.43], [9.546, 10.081, 7.867], [9.784, 7.573, 4.933], [2.943, 8.572, 4.213], [2.039, 6.245, 5.647], [7.077, 8.739, 6.924], [0.954, 8.066, 2.465], [5.728, 6.71, 8.131], [6.677, 0.413, 1.933], [7.114, 7.719, 0.145], [4.793, 6.744, 5.022], [4.998, 7.384, 2.177], [2.619, 4.577, 8.759], [9.432, 7.097, 7.519]], "O": [[7.857, 1.318, 5.223], [0.323, 0.3, 6.529], [0.596, 7.086, 6.356], [9.698, 8.479, 8.597], [4.749, 3.394, 3.528], [2.014, 8.722, 9.456], [3.021, 10.001, 5.26], [9.436, 8.116, 3.177], [2.16, 4.979, 7.127], [5.489, 1.415, 8.789], [0.285, 9.552, 1.236], [5.641, 9.645, 6.271], [7.13, 3.981, 2.139], [7.585, 3.154, 7.597], [1.89, 4.12, 2.592], [1.105, 6.973, 1.038], [1.454, 7.44, 4.117], [0.561, 0.565, 3.93], [3.656, 3.114, 8.355], [3.77, 3.586, 0.841], [2.84, 1.679, 2.647], [0.97, 4.899, 4.919], [9.538, 2.954, 4.265], [6.964, 9.557, 0.438], [3.476, 5.546, 4.672], [5.747, 0.699, 3.588], [3.357, 7.626, 5.899], [4.362, 8.274, 0.877], [6.776, 7.488, 2.03], [4.543, 7.988, 3.743], [8.65, 6.231, 4.433], [4.431, 5.714, 2.036], [7.793, 0.115, 7.819], [5.415, 1.505, 1.294], [2.32, 9.185, 2.649], [7.992, 1.754, 0.077], [6.124, 7.095, 6.271], [6.105, 5.868, 4.142], [4.43, 8.025, 8.192], [7.219, 4.0, 5.177], [7.11, 7.847, 8.468], [8.824, 7.185, 0.64], [3.468, 5.895, 9.539], [8.274, 5.738, 7.107], [0.557, 1.961, 1.577], [9.594, 5.198, 2.207], [2.173, 2.337, 5.97], [5.882, 3.695, 9.795], [3.096, 0.35, 7.717], [1.388, 4.092, 10.026], [2.767, 1.429, 0.081], [5.988, 6.307, 9.935], [9.846, 3.431, 6.962], [10.136, 5.891, 8.745], [8.605, 8.284, 6.146], [0.219, 0.77, 9.223], [5.137, 2.163, 6.243], [5.441, 5.029, 7.512], [8.699, 4.304, 9.909], [8.345, 0.786, 2.381]], "Ti": [[8.374, 6.706, 2.571], [5.793, 3.331, 7.806], [0.085, 5.381, 0.351]]}}, "structure_relaxed_by_dft": {"cubic_cell_side_angstrom": 10.148, "positions_angstrom": {"Al": [[3.914, 9.1, 6.814], [1.509, 0.569, 2.358], [4.785, 5.065, 0.395], [3.496, 4.653, 3.148], [1.22, 3.8, 6.212], [9.498, 0.965, 0.746], [1.988, 0.304, 9.141], [8.442, 2.924, 5.873], [7.404, 3.405, 0.537], [7.308, 5.797, 5.571], [3.549, 1.918, 7.011], [8.889, 4.421, 8.128], [4.529, 1.794, 2.812], [3.474, 7.721, 9.667], [9.083, 1.267, 3.869], [6.943, 0.627, 9.257], [6.086, 0.917, 5.336], [2.108, 2.893, 1.194], [0.322, 4.236, 3.437], [0.333, 8.212, 10.106], [4.431, 2.181, 10.024], [6.328, 4.184, 3.642], [1.51, 0.747, 5.412], [9.531, 10.084, 7.853], [9.78, 7.576, 4.924], [2.946, 8.567, 4.202], [2.036, 6.244, 5.638], [7.068, 8.732, 6.919], [0.953, 8.073, 2.458], [5.72, 6.703, 8.129], [6.661, 0.4, 1.937], [7.107, 7.713, 0.146], [4.786, 6.731, 5.021], [4.994, 7.378, 2.17], [2.616, 4.572, 8.744], [9.422, 7.097, 7.507]], "O": [[7.848, 1.311, 5.221], [0.321, 0.316, 6.517], [0.597, 7.085, 6.347], [9.679, 8.48, 8.581], [4.749, 3.389, 3.519], [2.0, 8.701, 9.448], [3.017, 9.991, 5.254], [9.425, 8.105, 3.171], [2.153, 4.983, 7.115], [5.48, 1.419, 8.776], [0.282, 9.538, 1.236], [5.63, 9.627, 6.267], [7.13, 3.963, 2.142], [7.581, 3.142, 7.595], [1.889, 4.129, 2.579], [1.105, 6.959, 1.042], [1.458, 7.439, 4.109], [0.561, 0.552, 3.915], [3.652, 3.113, 8.339], [3.766, 3.581, 0.83], [2.832, 1.69, 2.644], [0.96, 4.904, 4.905], [9.54, 2.938, 4.265], [6.959, 9.545, 0.434], [3.471, 5.532, 4.674], [5.738, 0.694, 3.588], [3.352, 7.618, 5.892], [4.363, 8.272, 0.87], [6.772, 7.476, 2.032], [4.542, 7.974, 3.738], [8.637, 6.236, 4.432], [4.425, 5.709, 2.037], [7.779, 0.117, 7.809], [5.396, 1.487, 1.291], [2.327, 9.179, 2.638], [7.981, 1.757, 0.07], [6.117, 7.082, 6.265], [6.096, 5.852, 4.143], [4.416, 8.009, 8.187], [7.228, 3.994, 5.175], [7.098, 7.839, 8.462], [8.815, 7.183, 0.638], [3.461, 5.888, 9.534], [8.27, 5.735, 7.104], [0.552, 1.965, 1.574], [9.58, 5.189, 2.208], [2.173, 2.337, 5.954], [5.878, 3.693, 9.781], [3.092, 0.348, 7.713], [1.386, 4.081, 10.004], [2.753, 1.427, 0.076], [5.986, 6.294, 9.93], [9.842, 3.431, 6.954], [10.137, 5.901, 8.744], [8.589, 8.278, 6.131], [0.215, 0.768, 9.217], [5.132, 2.162, 6.235], [5.44, 5.026, 7.51], [8.689, 4.31, 9.897], [8.33, 0.78, 2.375]], "Ti": [[8.364, 6.688, 2.581], [5.792, 3.324, 7.8], [0.09, 5.375, 0.354]]}}, "run_times": ["melt and quench on the learned potential PET-MAD-S 1.6 (with VASP's single points, to correct its pressure), 6 runs (99 to 102 atoms): 6,086 to 7,013 s each on 4 vCPUs (AMD EPYC, Intel Xeon).", "r²SCAN+rVV10 relaxation in VASP, 6 runs (99 to 102 atoms): 290 to 685 s each on 16 vCPUs (AMD EPYC).", "r²SCAN response to a field in VASP, 4 runs (99 atoms): 800 to 1,155 s each on 16 vCPUs (AMD EPYC).", "r²SCAN+rVV10 force constants in VASP, 4 runs (99 atoms): 338 to 1,841 s each on 16 vCPUs (AMD EPYC, Intel Xeon).", "r²SCAN+rVV10 elastic constants in VASP, 6 runs (99 to 102 atoms): 629 to 994 s each on 16 vCPUs (AMD EPYC, Intel Xeon).", "HSE06 levels in VASP, 4 runs (99 atoms): 88 to 131 s each on 16 vCPUs (AMD EPYC, Intel Xeon).", "r²SCAN optical spectrum in VASP, 4 runs (99 atoms): 317 to 488 s each on 16 vCPUs (AMD EPYC, Intel Xeon)."]}